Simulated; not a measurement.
{"formula": "Ag5Au6Zn", "space_group": "C2/m", "property": "relaxed structure and formation energy", "method": {"name": "r²SCAN", "program": "dft", "known_error": "On alloys and other crystals with few anions or none in our tests, it missed measured formation enthalpies by 0.05 eV per atom and volumes by 1.5% on average. Its competing phases and elements may have used any of our builds. Put on one zero, their energies agreed within 0.13 meV per atom in nine of ten, but about one magnetic run in fifty ended in another state."}, "notes": ["A learned potential took the relaxation's first steps, and DFT finished it. No distortion of lower symmetry was looked for, except any that an order of spins or orbitals brings, so the crystal may be unstable against one.", "The values with spin–orbit coupling rest on a further run, with no atom moved. All the others leave it out.", "The hull is built from a list of measured and predicted phases of these elements, in the same method. Most of those were relaxed by a learned potential and then loosely by DFT, which in a few left the potential's cell as it was.", "In our tests the cohesive energies of 22 transition metals missed by 0.4 eV per atom on average, and a compound carries its elements' errors in proportion.", "The states at the Fermi level are averaged over about 0.1 eV.", "A label such as Ag1 counts that element's sites, in the structure's order.", "The formation energy is relative to fcc Ag, fcc Au and hcp Zn."], "structure": {"cell": {"a": 9.487, "b": 8.688, "c": 5.066, "beta": 99.71}, "sites": [["Ag", "2a", 0, 0, 0], ["Ag", "4g", 0, 0.3336, 0], ["Ag", "4h", 0, 0.1681, 0.5], ["Au", "4i", 0.2542, 0, 0.741], ["Au", "8j", 0.2455, 0.3356, 0.751], ["Zn", "2d", 0, 0.5, 0.5]], "relaxed_in": "r²SCAN", "before_relaxation": {"source": "a calculated one from the Alexandria database", "space_group": "C2/m", "cell": {"a": 9.645, "b": 8.878, "c": 5.055, "beta": 100.79}, "sites": [["Ag", "2a", 0, 0, 0], ["Ag", "4g", 0, 0.3342, 0], ["Ag", "4h", 0, 0.1678, 0.5], ["Au", "4i", 0.2531, 0, 0.743], ["Au", "8j", 0.2458, 0.3357, 0.7505], ["Zn", "2d", 0, 0.5, 0.5]]}}, "values": {"formation_energy_eV_per_atom": -0.065, "energy_above_hull_meV_per_atom": 42, "cohesive_energy_eV_per_atom": 3.09, "band_gap_eV": 0.0, "states_at_fermi_level_per_eV_per_atom": 0.29, "unenhanced_sommerfeld_coefficient_mJ_per_K2_per_mol_of_atoms": 0.68, "density_g_per_cm3": 14.41, "volume_Å3_per_atom": 17.15, "magnetic_order": "none", "formation_energy_with_spin_orbit_eV_per_atom": -0.067, "band_gap_with_spin_orbit_eV": 0.0, "states_at_fermi_level_with_spin_orbit_per_eV_per_atom": 0.3, "dimensions_of_bonding": 3, "is_polar": false, "nearest_neighbours_Å": {"Au–Zn": 2.81, "Ag–Au": 2.83, "Ag–Ag": 2.89}, "neighbours": {"Ag1": "6 Ag (2 at 2.90 and 4 at 2.92 Å) and 6 Au (4 at 2.90 and 2 at 2.93 Å) [cuboctahedron]", "Ag2": "6 Au (2 at 2.83, 2 at 2.87 and 2 at 2.93 Å), 4 Ag (1 at 2.89, 1 at 2.90 and 2 at 2.91 Å) and 2 Zn at 2.92 Å [cuboctahedron]", "Ag3": "6 Au (2 at 2.86 and 4 at 2.91 Å), 1 Zn at 2.88 Å and 5 Ag (2 at 2.91 and 3 at 2.92 Å) [cuboctahedron]", "Au1": "1 Zn at 2.81 Å, 5 Ag (2 at 2.87, 2 at 2.91 and 1 at 2.93 Å) and 6 Au (2 at 2.87, 2 at 2.92 and 2 at 2.94 Å) [cuboctahedron]", "Au2": "5 Ag at 2.83 to 2.93 Å, 1 Zn at 2.84 Å and 6 Au at 2.86 to 2.96 Å [cuboctahedron]", "Zn": "6 Au (2 at 2.81 and 4 at 2.84 Å) and 6 Ag (2 at 2.88 and 4 at 2.92 Å) [cuboctahedron]"}, "lowest_mixture_of_other_formulas": [{"formula": "AgAu", "space_group": "P4/mmm", "share_of_atoms": 0.667, "formation_energy_eV_per_atom": -0.079, "structure_is_by_analogy": true}, {"formula": "AgAu2Zn", "space_group": "P4/mmm", "share_of_atoms": 0.333, "formation_energy_eV_per_atom": -0.162, "structure_is_by_analogy": true}], "energy_above_that_mixture_meV_per_atom": 42}, "notes_on_the_results": {"notes": ["Another structure of this formula, one from Alexandria in space group Cmmm, lies 29 meV per atom below the crystal. That structure has a formation energy of −0.094 eV per atom and 17.1 Å³ per atom, and is listed with 12 atoms in its primitive cell. On its own mesh of k-points, that structure's gap is zero in r²SCAN.", "No lower state came from starting with parallel spins."]}, "run_times": {"relaxation_and_ground_state": ["The learned potential PET-MAD, first guess at the structure, which DFT may not use (12 atoms): 10 s on 4 vCPUs (AMD EPYC).", "r²SCAN single point, 2 runs (12 atoms): 28 s (144 k-points, light settings) and 31 s (48 k-points, spin-polarised) on 4 vCPUs (Intel Xeon).", "r²SCAN single point, 3 runs (12 atoms): from 10 s (144 k-points, spin-polarised, light settings) to 28 s (500 k-points) on 16 vCPUs (Intel Xeon), summing to 58 s.", "r²SCAN relaxation, 2 runs (12 atoms, 5 steps): 17 s (196 k-points) and 37 s (500 k-points) on 16 vCPUs (Intel Xeon).", "r²SCAN single point with band energies (12 atoms, 252 k-points, bands at 326 k-points): 20 s on 16 vCPUs (Intel Xeon).", "r²SCAN single point with density of states (12 atoms, 90 k-points, 720-point k-mesh for the density of states): 18 s on 16 vCPUs (Intel Xeon).", "r²SCAN+SOC single point with density of states (12 atoms, 90 k-points, 720-point k-mesh for the density of states): 95 s on 16 vCPUs (Intel Xeon).", "Together these used 70 vCPU-minutes."]}}